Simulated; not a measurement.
{"formula": "AuAsO4", "space_group": "C2/c", "property": "surface energy and band edges", "of": {"face": "(1 0 -1)", "termination": "O, with O at 0.29 Å and AuAs at 1.16 Å beneath it as cut"}, "method": {"name": "r²SCAN on a slab, with HSE06 for the band edges that are marked so", "program": "dft", "known_error": "In our tests on ten faces, ionisation energies were on average 0.4 eV off in HSE06 and 0.8 in r²SCAN, and up to 1.1 and 1.7 too low (MgO), and seven faces' affinities 0.3 and 0.4 eV off on average, and up to 0.9 and 1.2; the surface energy is untested."}, "notes": ["The band edges are the crystal's own, and leave out the face's states in the gap.", "The cut breaks 6.4 Au–O (1.99 Å) bonds per nm², for the two new faces together.", "The slab is bare and stoichiometric. A learned potential (PET-OMat) chose its cut and starting positions, from which r²SCAN relaxed it, with its middle held. A reconstruction may have been missed.", "The values leave out spin–orbit coupling.", "The remaining notes are on the crystal's structure and ground state.", "In our tests on compounds of Rh, Ir, Pd, Pt or Au with oxygen or a halogen, the gap in r²SCAN was typically 30 to 50% narrower than HSE06's, which may itself be too wide."], "caution": "Some of these results are doubtful; see the notes after them.", "structure": {"cell": {"a": 8.031, "b": 5.879, "c": 7.849, "beta": 96.33}, "sites": [["Au", "4c", 0.25, 0.25, 0], ["As", "4e", 0, 0.0658, 0.25], ["O", "8f", 0.0212, 0.2291, 0.0743], ["O", "8f", 0.1808, 0.0861, 0.7826]], "relaxed_in": "r²SCAN", "starting_structure": "a calculated one from the Materials Project", "slab": {"atoms": 72, "thickness_A": 17.7, "surface_cell": {"a": 5.88, "b": 10.59, "gamma": 90.0}}}, "values": {"surface_energy_J_per_m2": 0.67, "ionisation_energy_eV": 8.48, "electron_affinity_eV": 6.11, "ionisation_energy_hse06_eV": 9.45, "electron_affinity_hse06_eV": 5.73, "gap_at_face_eV": 2.17, "filled_surface_states_above_valence_top_eV": 0.2, "tensile_surface_stress_averaged_over_directions_N_per_m": -1.1, "outer_atoms_move_out_from_slab_middle_A": {"O": -0.35}}, "ground_state": {"method": "r²SCAN", "program": "dft", "energy_above_hull_meV_per_atom": 0, "magnetic_order": "none"}, "notes_on_the_results": {"notes": ["Relaxing moves O atoms by up to 1.7 Å, so the values are of a face that has rearranged, and may no longer end as it was cut.", "The surface energy isn't converged with thickness: a thinner slab gives 0.75 J/m².", "The surface stress isn't converged with thickness: a thinner slab gives -0.1 N/m."]}, "run_times": {"this_property": ["The learned potential PET-OMat, first guess at the structure, which DFT may not use (12 atoms): 11 s on 4 vCPUs (AMD EPYC).", "The learned potential PET-OMat, screening and relaxations of candidate slabs, 3 runs (at most 128 atoms): from 2.0 min (1 face) to 13 min (14 faces) on 16 vCPUs, summing to 18 min.", "r²SCAN relaxation in a fixed cell, 7 runs (cell with vacuum): from 19 s (36 atoms, 8 k-points, 5 steps) to 10 min (144 atoms, 15 k-points, 10 steps) on 16 vCPUs (AMD EPYC), summing to 19 min.", "r²SCAN single point, 13 runs: from 15 s (36 atoms, 6 k-points, cell with vacuum) to 5.3 min (72 atoms, 49 k-points, cell with vacuum) on 16 vCPUs (AMD EPYC), summing to 20 min.", "r²SCAN single point, 3 runs (12 atoms): from 8 s (72 k-points) to 11 s (81 k-points) on 4 vCPUs (AMD EPYC), summing to 30 s.", "r²SCAN single point with band energies, 3 runs (cell with vacuum): from 55 s (60 atoms, 15 k-points, bands at 29 k-points) to 9.0 min (144 atoms, 28 k-points, bands at 17 k-points) on 16 vCPUs (AMD EPYC), summing to 11 min.", "r²SCAN single point with band energies (12 atoms, 48 k-points, bands at 1 k-point): 8 s on 4 vCPUs (AMD EPYC).", "HSE06 single point with band energies (12 atoms, 48 k-points, bands at 3 k-points): 28 s on 16 vCPUs (AMD EPYC).", "HSE06 single point, 2 runs (6 k-points, cell with vacuum): 11 min (36 atoms) and 22 min (48 atoms) on 16 vCPUs (AMD EPYC).", "HSE06 single point (96 atoms, 6 k-points, cell with vacuum): 2.6 h on 32 vCPUs (AMD EPYC).", "Together these used 110 vCPU-hours.", "These runs were for 4 cuts of its faces together."]}}